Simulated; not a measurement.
{"formula": "La3MnAlS7", "space_group": "P6_3", "property": "altermagnetism and spin splitting", "method": {"name": "r²SCAN", "program": "dft", "known_error": "Its classing of a given order agreed with a second analysis for all 137 antiferromagnets in our tests, and r²SCAN overstated the largest splitting by 40% in the one metal that we set against photoemission (Yang et al., arXiv:2405.12575)."}, "notes": ["A mean splitting is over a k-mesh with points where symmetry allows no splitting, which in our tests made it typically 5% too low, and can hide most of a small one.", "The remaining notes are on the crystal's structure and ground state.", "r²SCAN can choose the wrong magnetic order, or give one to a crystal that really has none."], "caution": "The crystal's structure or ground state is in some doubt; see the notes after the results.", "structure": {"cell": {"a": 10.261, "c": 6.063}, "sites": [["La", "6c", 0.1379, 0.3749, 0], ["Mn", "2a", 0, 0, 0.2812], ["Al", "2b", "1/3", "2/3", 0.4196], ["S", "2b", "1/3", "2/3", 0.785], ["S", "6c", 0.087, 0.2332, 0.5392], ["S", "6c", 0.1033, 0.5843, 0.2739]], "relaxed_in": "r²SCAN", "starting_structure": "a calculated one from the Materials Project"}, "values": {"is_altermagnet": true, "largest_spin_moment_within_a_sphere_μB": 4.24, "wave_type": "g", "mean_splitting_in_the_top_1_eV_of_filled_states_eV": 0.015, "mean_splitting_in_the_bottom_1_eV_of_empty_states_eV": 0.006, "largest_splitting_in_those_filled_states_eV": 0.065, "is_clearly_below_other_sorts_of_order": false, "best_other_order_less_best_altermagnet_meV_per_magnetic_atom": 0.0}, "ground_state": {"method": "r²SCAN", "program": "dft", "energy_above_hull_meV_per_atom": 0, "magnetic_order": "antiferromagnetic"}, "notes_on_the_results": {"notes": ["In the calculated order, spins are opposed in all of the Mn–Mn pairs at 3.03 Å. The real crystal's pattern can be another.", "It is an altermagnet, of g-wave type. No translation or inversion takes one spin's atoms to the other's, but a sixfold screw rotation does. So the two spins' bands are split, with a sign that changes across four surfaces through Γ. Of the orders that were searched, the best that isn't an altermagnet lies within 0.5 meV per Mn of it, which is too close to rank. That compares the best order of each sort on the structure and k-points of the search's rougher runs, and so leaves out what each gains by relaxing. Some planes of its magnetic atoms lie 8.9 Å apart, and with the spins reversed in every other period across those it would be no altermagnet. With no atom moved, that order lies within 0.5 meV per Mn of it, which is too close to rank. The energy that is given for the best other order counts that one too.", "The splittings leave out spin–orbit coupling, and are between each band and the same band of the other spin at its k-point. The largest splitting found in the top 1 eV of the filled states is 0.065 eV, between −0.11 and −0.05 eV from the valence top, at a point near k = (0.25, 0.25, 0.29). Bands are paired in order of energy, which understates a splitting where they cross. Here k is in the reciprocal axes of the conventional cell.", "The remaining notes are on the crystal's structure and ground state.", "Without a U, the gap in r²SCAN of a compound with moments on an open d shell can be several times too narrow."]}, "run_times": {"this_property": ["r²SCAN single point (24 atoms, 24 k-points, spin-polarised): 69 s on 4 vCPUs (AMD EPYC).", "r²SCAN single point (48 atoms, 12 k-points, spin-polarised): 1.9 min on 16 vCPUs (Intel Xeon).", "Together these used 34 vCPU-minutes."]}}